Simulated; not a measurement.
{"formula": "Nb6OsPt", "space_group": "Pm-3", "property": "electric field gradients and quadrupole couplings", "method": {"name": "r²SCAN", "program": "dft", "known_error": "In our tests on 74 crystals, 83 quadrupole couplings of various elements lay typically 10% from the measured ones, and within 25% four times in five, though small ones can be far off."}, "notes": ["The gradients are for atoms at rest. Vzz is the tensor's principal value of largest size. A coupling is the size of eQVzz/h, for the isotope's tabulated quadrupole moment Q (Stone, IAEA, INDC(NDS)-0833, 2021).", "Spin–orbit coupling is left out, which can move the gradients at and beside Os and Pt. In our tests it moved some heavy elements' by next to nothing, and Bi's in Bi₂Se₃ by over half."], "values": {"sites": {"Nb": {"Vzz_1e21_V_per_m2": 9.31, "asymmetry": 0.52, "Vzz_axis": "along ⟨100⟩ (towards a neighbouring Nb)", "isotope": "93Nb", "quadrupole_coupling_size_MHz": 72.0, "highest_NQR_line_MHz": 11.7}, "Os": {"Vzz_1e21_V_per_m2": 0.0}, "Pt": {"Vzz_1e21_V_per_m2": 0.0}}}, "structure": {"cell": {"a": 5.16}, "sites": [["Nb", "6f", 0.2473, 0, 0.5], ["Os", "1a", 0, 0, 0], ["Pt", "1b", 0.5, 0.5, 0.5]], "relaxed_in": "r²SCAN", "starting_structure": "a calculated one, made by putting other elements into a structure from the Materials Project or the Crystallography Open Database and relaxing it with the learned potential PET-OMat"}, "ground_state": {"method": "r²SCAN", "program": "dft", "energy_above_hull_meV_per_atom": 0, "magnetic_order": "none"}, "notes_on_the_results": {"notes": ["By Löwdin's projections, Nb's d orbitals hold 4.31 electrons, and dxy + dx²−y² − (dxz + dyz)/2 − dz² is −0.37, with z along the axis of Vzz. These counts move charge from anions to cations, so they compare only between sites with like neighbours, and to about 0.03 electron. A positive imbalance makes Vzz more positive, but uneven p orbitals, which aren't counted, often outweigh it."]}, "run_times": {"this_property": ["r²SCAN single point with electric field gradients (8 atoms, 2,662 k-points): 18 s on 16 vCPUs (Intel Xeon).", "r²SCAN single point with electric field gradients (8 atoms, 1,372 k-points): 22 s on 4 vCPUs (Intel Xeon).", "r²SCAN single point (8 atoms, 686 k-points): 17 s on 4 vCPUs (Intel Xeon).", "Together these used 7.4 vCPU-minutes."]}}